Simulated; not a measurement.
{"formula": "Ti2FePt9", "space_group": "P4/mmm", "property": "magnetic ground state among collinear orders", "method": {"name": "r²SCAN", "program": "dft", "known_error": "On metals of V to Ni other than oxides and halides in our tests, it told rightly whether a magnet has a net moment or is an antiferromagnet in 82 of 96, made strong magnets' net moments 14% too large on average, and gave moments to 13 of 22 that have no magnetic order. Its competing phases and elements may have used any of our builds. Put on one zero, their energies agreed within 0.13 meV per atom in nine of ten, but about one magnetic run in fifty ended in another state."}, "notes": ["The moments are spins alone, and a site's is that within a sphere whose radius is about 0.4 of its atom's shortest bond.", "A label such as Pt4 counts that element's sites, in the structure's order.", "The values with spin–orbit coupling rest on a further run, with no atom moved and the spins started along c. All the others leave it out.", "Plain r²SCAN's moments in the antiferromagnetic metals that we tested were about right where the measured ones are large, but 1 to 2 μB too high where those are about 2 μB or less. Plain r²SCAN also gives moments, small or large, to many metals that have no magnetic order."], "caution": "Some of these results are doubtful; see the notes after them.", "structure": {"cell": {"a": 3.907, "c": 11.732}, "sites": [["Ti", "2g", 0, 0, 0.3291], ["Fe", "1a", 0, 0, 0], ["Pt", "1c", 0.5, 0.5, 0], ["Pt", "2e", 0, 0.5, 0.5], ["Pt", "2h", 0.5, 0.5, 0.3338], ["Pt", "4i", 0, 0.5, 0.1678]], "relaxed_in": "r²SCAN", "starting_structure": "a calculated one from the Alexandria database"}, "values": {"magnetic_order": "antiferromagnetic", "kind_of_order_is_decided_in_this_method": true, "net_moment_μB_per_formula_unit": 0.0, "site_moments_μB": {"Fe": [3.64, -3.64], "Pt4": [0.05, -0.05, 0.0]}, "with_spin_orbit": {"sizes_of_spin_moments_μB": {"Fe": 3.63}}, "without_it_on_the_same_k_points": {"sizes_of_spin_moments_μB": {"Fe": 3.64}}, "list_of_orders": [{"order": "the ground state's order (spins opposed in half of the Fe–Fe pairs at 3.91 Å and all at 11.71 Å)", "energy_meV_per_magnetic_atom": -56}, {"order": "spins opposed in half of the Fe–Fe pairs at 3.91 Å and none at 11.71 Å", "energy_meV_per_magnetic_atom": -53}, {"order": "parallel spins", "energy_meV_per_magnetic_atom": 0}, {"order": "spins opposed in none of the Fe–Fe pairs at 3.91 Å and all at 11.71 Å", "energy_meV_per_magnetic_atom": 3.8}, {"order": "spins opposed in all of the Fe–Fe pairs at 3.91 Å and none at 11.71 Å", "energy_meV_per_magnetic_atom": 17.9}]}, "ground_state": {"method": "r²SCAN", "program": "dft", "energy_above_hull_meV_per_atom": 0}, "notes_on_the_results": {"notes": ["By their coarse meshes of k-points, the list's energies can be several meV off.", "Spins are opposed in half of the Fe–Fe pairs at 3.91 Å and in all at 5.53 Å. The spins form alternating (101) layers, 3.7 Å apart.", "This is the lowest state found from eight collinear starts. The list's distances and energies, per Fe, are from rougher runs with fewer k-points, on the structure relaxed from parallel spins. With the two compared states relaxed and with the full k-points, this state lies 56 meV per Fe below parallel spins. The list leaves out further states, from +18.2 up."]}}